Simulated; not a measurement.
{"formula": "BiMgSc2O6", "space_group": "R3", "property": "orbital make-up of the electronic states", "method": {"name": "r²SCAN, with Löwdin's projections of the states", "program": "our DFT code", "known_error": "In our tests on 61 crystals, our DFT code and VASP agreed within 0.05 eV on a centre and 1 point on a share nine times in ten, but another choice of orbitals often changes a share by 10 to 60% of itself, and typically moves a centre by 0.1 eV, or by 0.3 for an early metal's d and 0.7 for a metal's p."}, "notes": ["Our DFT code projects the states on free atoms' orbitals, made orthogonal by Löwdin's method, and our own script averages over energy, so counts and shares are approximate.", "A shell's centre is the mean energy of the middle 80% of its filled states, over all its element's atoms, and its marks are the means around their 10% and 90% points. Its count includes its share of the bonds, so a formally empty shell has one too.", "What a shell has below the lowest energy that is counted, as in the 2s bands of N, O and F, is left out, so its count can be short.", "Energies are from the valence-band top, and states are counted down to −12 eV, or −17 for Bi 6s. A shell may have gaps between its marks, so its centre is a mean and needn't be a level. Weight in a distant band can pull a mark far out, and the centre too.", "The shares of the highest filled and the lowest empty state are means over any states that are degenerate with them. Those within 0.3 eV can differ, since a flatter band nearby can outweigh that state.", "The rest of the states lies in shells that aren't named, such as most elements' outer s, or in no orbital, as between the atoms. Most metals' empty p shells aren't projected on, so their neighbours' counts and shares take in part of that weight.", "The d shell of Sc is wide enough to take in part of the neighbours' states, so its weight in the filled states can be too high.", "These states are calculated without spin–orbit coupling, which would split Bi 6p.", "The remaining notes are on the crystal's structure and ground state.", "r²SCAN can choose the wrong magnetic order, or give one to a crystal that really has none."], "caution": "The crystal's structure or ground state is in some doubt; see the notes after the results.", "values": {"filled_shells": {"Bi 6s": {"electrons_per_atom": 1.5, "centre_eV": -8.7, "lower_mark_eV": -10.0, "upper_mark_eV": -0.4}, "Bi 6p": {"electrons_per_atom": 1.2, "centre_eV": -4.58, "lower_mark_eV": -5.4, "upper_mark_eV": -2.9}, "Sc 3d": {"electrons_per_atom": 1.2, "centre_eV": -3.43, "lower_mark_eV": -5.2, "upper_mark_eV": -1.9}, "O 2p": {"electrons_per_atom": 5.1, "centre_eV": -2.89, "lower_mark_eV": -4.8, "upper_mark_eV": -1.6}}, "shares_within_0.3_eV_of_the_valence_band_top_percent": {"O 2p": 67, "Bi 6s": 22, "Sc 3d": 5, "Bi 6p": 1, "the rest": 4}, "shares_within_0.3_eV_of_the_conduction_band_bottom_percent": {"O 2p": 65, "Bi 6s": 24, "Sc 3d": 7, "Bi 6p": 1, "the rest": 4}, "shares_of_the_highest_filled_state_percent": {"O 2p": 69, "Bi 6s": 21, "Sc 3d": 5, "Bi 6p": 1, "the rest": 4}, "shares_of_the_lowest_empty_state_percent": {"O 2p": 62, "Bi 6s": 26, "Sc 3d": 8, "Bi 6p": 1, "the rest": 3}}, "structure": {"cell": {"a": 5.435, "c": 14.383}, "sites": [["Bi", "3a", 0, 0, 0], ["Mg", "3a", 0, 0, 0.4944], ["Sc", "3a", 0, 0, 0.2809], ["Sc", "3a", 0, 0, 0.7875], ["O", "9b", 0.008, 0.7019, 0.8868], ["O", "9b", 0.0313, 0.395, 0.055]], "relaxed_in": "r²SCAN", "starting_structure": "a calculated one from the Alexandria database"}, "ground_state": {"method": "r²SCAN", "program": "our DFT code", "energy_above_hull_meV_per_atom": 98, "magnetic_order": "antiferromagnetic"}, "notes_on_the_results": {"notes": ["The remaining notes are on the crystal's structure and ground state.", "Where a spin is spread over several atoms, as here, the gap in r²SCAN was typically about half of HSE06's in our tests.", "By the formula's charges, its Bi has a partly filled s shell, so in the real crystal those ions may split into two valences, and have no moments. In our tests the lowest forms of BaBiO₃, SrBiO₃ and BiO₂ had two Bi sites and no moments."]}, "run_times": {"this_property": ["Our DFT code, r²SCAN single point with density of states (20 atoms, 7×7×7 k-mesh, 12×12×12 k-mesh for the density of states, spin-polarised): 2.8 min on 16 vCPUs (AMD EPYC)."]}}